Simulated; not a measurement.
{"formula": "Rb2CdP2O7", "space_group": "P2_1/c", "property": "spin–orbit splittings at the band edges", "method": {"name": "r²SCAN with spin–orbit coupling", "program": "dft", "known_error": "In our tests on 11 semiconductors with no atom heavier than tellurium, r²SCAN's split-off energies were typically 5% under the measured ones (in Carrier and Wei, arXiv:cond-mat/0403409), while its gaps are usually too narrow, and its spin splittings have had only one test against measurement (Sakano et al., arXiv:1205.3005)."}, "notes": ["The bands, and so the gap, were made self-consistent with spin–orbit coupling, with no atom moved.", "The crystal has an inversion, which with time reversal keeps every level twofold, so no band's spins are split.", "Coordinates of k are in the reciprocal axes of the conventional cell.", "The remaining notes are on the crystal's structure and ground state.", "The gap in r²SCAN is typically 20 to 30% too narrow, by our tests."], "values": {"r²SCAN_gap_without_the_coupling_eV": 4.22, "r²SCAN_gap_with_the_coupling_eV": 4.22, "valence_top_at": "zone-boundary point k = (0.5, 0, 0)", "conduction_bottom_at": "Γ", "valence_spin_splitting_meV": 0, "valence_spin_splitting_coefficient_α_eV_Å": 0, "conduction_spin_splitting_meV": 0, "conduction_spin_splitting_coefficient_α_eV_Å": 0}, "structure": {"cell": {"a": 5.391, "b": 9.946, "c": 15.614, "beta": 92.59}, "sites": [["Rb", "4e", 0.2152, 0.1553, 0.0749], ["Rb", "4e", 0.2373, 0.0204, 0.389], ["Cd", "4e", 0.2397, 0.1142, 0.8126], ["P", "4e", 0.2607, 0.7249, 0.2733], ["P", "4e", 0.2549, 0.7451, 0.5873], ["O", "4e", 0.016, 0.7037, 0.7876], ["O", "4e", 0.0893, 0.6232, 0.6001], ["O", "4e", 0.162, 0.659, 0.0189], ["O", "4e", 0.2439, 0.6646, 0.1764], ["O", "4e", 0.294, 0.6017, 0.3303], ["O", "4e", 0.4798, 0.6795, 0.782], ["O", "4e", 0.4712, 0.2082, 0.9188]], "relaxed_in": "r²SCAN", "starting_structure": "a calculated one from the Materials Project"}, "ground_state": {"method": "r²SCAN", "program": "dft", "energy_above_hull_meV_per_atom": 0, "magnetic_order": "none"}, "notes_on_the_results": {"notes": ["Without the coupling, neither edge is a threefold level that lies clear of the other bands, so no split-off energy is given."]}, "run_times": {"this_property": ["r²SCAN+SOC single point with band energies (48 atoms, 16 k-points, with a search for the band edges over many further k-points): 49 s on 16 vCPUs (AMD EPYC)."]}}